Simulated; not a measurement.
{"formula": "V4AuAl3", "space_group": "Immm", "property": "orbital make-up of the electronic states", "method": {"name": "r²SCAN, with Löwdin's projections of the states", "program": "our DFT code", "known_error": "In our tests on 61 crystals, our DFT code and VASP agreed within 0.05 eV on a centre and 1 point on a share nine times in ten, but another choice of orbitals often changes a share by 10 to 60% of itself, and typically moves a centre by 0.1 eV, or by 0.3 for an early metal's d and 0.7 for a metal's p."}, "notes": ["Our DFT code projects the states on free atoms' orbitals, made orthogonal by Löwdin's method, and our own script averages over energy, so counts and shares are approximate.", "A shell's centre is the mean energy of the middle 80% of its filled states, over all its element's atoms, and its marks are the means around their 10% and 90% points. Its count includes its share of the bonds, so a formally empty shell has one too.", "Energies are from the Fermi level, and states are counted down to −12 eV, or −17 for V 3d and Al 3p. A shell may have gaps between its marks, so its centre is a mean and needn't be a level. Weight in a distant band can pull a mark far out, and the centre too.", "Densities of states are of both spins, and are converged to about 5%, except beside narrow peaks and in dips. Those at the Fermi level are averaged over about 0.1 eV, so beside a steep edge they take in its tail.", "The rest of the states lies in shells that aren't named, such as most elements' outer s, or in no orbital, as between the atoms. Most metals' empty p shells aren't projected on, so their neighbours' counts and shares take in part of that weight.", "These states are calculated without spin–orbit coupling, which would split Au 5d.", "The remaining notes are on the crystal's structure and ground state.", "r²SCAN can give a metal moments that are too large, or that the real one lacks, and can choose the wrong order."], "caution": "The crystal's structure or ground state is in some doubt; see the notes after the results.", "structure": {"cell": {"a": 4.267, "b": 4.468, "c": 12.181}, "sites": [["V", "4i", 0, 0, 0.254], ["V", "4j", 0.5, 0, 0.3652], ["Au", "2a", 0, 0, 0], ["Al", "2c", 0.5, 0.5, 0], ["Al", "4j", 0.5, 0, 0.1337]], "relaxed_in": "r²SCAN", "starting_structure": "a calculated one from the Alexandria database"}, "values": {"filled_shells": {"V 3d": {"electrons_per_atom": 4.0, "centre_eV": -1.41, "lower_mark_eV": -3.7, "upper_mark_eV": -0.3}, "Au 5d": {"electrons_per_atom": 9.5, "centre_eV": -5.83, "lower_mark_eV": -6.8, "upper_mark_eV": -3.8}, "Al 3p": {"electrons_per_atom": 2.4, "centre_eV": -3.62, "lower_mark_eV": -7.4, "upper_mark_eV": -1.0}}, "states_at_the_fermi_level_per_eV_per_atom": 0.57, "mean_states_per_eV_per_atom_in_ranges_from_the_fermi_level": {"−1.5 to 0 eV": 1.0, "−0.3 to 0 eV": 0.63, "0 to 0.3 eV": 0.54, "0 to 1.5 eV": 0.56}, "shares_at_the_fermi_level_percent": {"V 3d": 77, "Al 3p": 10, "Au 5d": 3, "the rest": 11}, "states_at_the_fermi_level_per_eV_per_atom_of_its_element": {"V 3d": 0.87, "Au 5d": 0.15, "Al 3p": 0.15}}, "ground_state": {"method": "r²SCAN", "program": "our DFT code", "energy_above_hull_meV_per_atom": 119, "magnetic_order": "antiferromagnetic"}, "notes_on_the_results": {"notes": ["Within 1.5 eV of the Fermi level the density of states, per eV and atom and averaged over about 0.1 eV, is highest (1.25) at −1.20 eV. It stays above half of that from −1.93 to −0.12 eV, which reaches beyond those 1.5 eV. Within 1.5 eV of the Fermi level it is lowest (0.38) at +0.85 eV.", "The remaining notes are on the crystal's structure and ground state.", "In its magnetic order, a distortion shifts atoms by up to 0.02 Å, which is averaged out in the structure that is given."]}, "run_times": {"this_property": ["Our DFT code, r²SCAN single point with density of states (16 atoms, 405 k-points, 2,048-point k-mesh for the density of states, spin-polarised): 83 s on 16 vCPUs (AMD EPYC)."]}}